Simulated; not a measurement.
{"formula": "BAs", "space_group": "P6_3mc", "property": "effective masses", "method": {"name": "r²SCAN without spin–orbit coupling or phonons, as the bare bands' conductivity masses, averaged over each edge's carriers at 300 K", "program": "The DFT code and BoltzTraP2 26.3.1", "known_error": "In our tests against HSE06 with spin–orbit coupling, r²SCAN's mean masses were 8% off for the electrons of 12 semiconductors and 13% off for the holes of nine, which were mostly too light."}, "notes": ["A carrier's mass is the harmonic mean over directions.", "The distance to the next band is the least at one k-point, among the states within 0.1 eV of the edge.", "Spin–orbit coupling splits a degenerate valence top, and can make the holes' density-of-states mass lighter.", "The remaining notes are on the crystal's structure and ground state.", "The gap in r²SCAN is typically 20 to 30% too narrow, by our tests."], "caution": "The crystal's structure or ground state is in some doubt; see the notes after the results.", "structure": {"cell": {"a": 3.366, "c": 5.574}, "sites": [["B", "2b", "1/3", "2/3", 0], ["As", "2b", "1/3", "2/3", 0.3742]], "relaxed_in": "r²SCAN", "starting_structure": "a calculated one from the Alexandria database"}, "values": {"electron_mass_mₑ": 0.31, "electron_masses_by_direction_mₑ": {"in the ab plane": 0.23, "along c": 1.2}, "electron_density_of_states_mass_mₑ": 1.2, "effective_density_of_conduction_states_at_300_K_per_cm3": 3.5e+19, "conduction_bottom_at": "M", "distance_to_the_next_conduction_band_eV": 1.69, "hole_mass_mₑ": 0.38, "hole_masses_by_direction_mₑ": {"in the ab plane": 0.33, "along c": 0.52}, "hole_density_of_states_mass_mₑ": 0.6, "effective_density_of_valence_states_at_300_K_per_cm3": 1.2e+19, "valence_top_at": "Γ", "distance_to_the_next_valence_band_eV": 0.0}, "ground_state": {"method": "r²SCAN", "program": "dft", "energy_above_hull_meV_per_atom": 30, "magnetic_order": "none"}, "notes_on_the_results": {"notes": ["Two bands meet at the valence top.", "The remaining notes are on the crystal's structure and ground state.", "Another structure of this formula, a measured one (COD 9008833) in space group F-43m, lies 12 meV per atom below the crystal."]}, "run_times": {"this_property": ["r²SCAN single point with band energies, 5 runs (4 atoms, 196 k-points): from 6 s (bands at 95 k-points) to 7 s (bands at 245 k-points) on 4 vCPUs (AMD EPYC), summing to 31 s.", "BoltzTraP2, band interpolation and Boltzmann transport (4 atoms, 4 bands, 492 irreducible k-points): 13 s on 4 vCPUs (AMD EPYC).", "Together these used 2.9 vCPU-minutes."]}}